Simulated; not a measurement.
{"formula": "LaAgGaAl2", "space_group": "Imm2", "property": "electric field gradients and quadrupole couplings", "method": {"name": "r²SCAN", "program": "dft", "known_error": "In our tests on 74 crystals, 83 quadrupole couplings of various elements lay typically 10% from the measured ones, and within 25% four times in five, though small ones can be far off."}, "notes": ["The gradients are for atoms at rest. Vzz is the tensor's principal value of largest size. A coupling is the size of eQVzz/h, for the isotope's tabulated quadrupole moment Q (Stone, IAEA, INDC(NDS)-0833, 2021). A site's number counts its element's sites in the structure's order."], "caution": "Some of these results are doubtful; see the notes after them.", "structure": {"cell": {"a": 4.289, "b": 4.36, "c": 11.103}, "sites": [["La", "2a", 0, 0, 0], ["Ag", "2b", 0, 0.5, 0.2498], ["Ga", "2a", 0, 0, 0.3888], ["Al", "2a", 0, 0, 0.616], ["Al", "2b", 0, 0.5, 0.7537]], "relaxed_in": "r²SCAN", "starting_structure": "a calculated one from the Alexandria database"}, "values": {"sites": {"La": {"Vzz_1e21_V_per_m2": 4.68, "asymmetry": 0.0, "isotope": "139La", "quadrupole_coupling_size_MHz": 23.3, "highest_NQR_line_MHz": 5.0}, "Ag": {"Vzz_1e21_V_per_m2": -5.66, "asymmetry": 0.34}, "Ga": {"Vzz_1e21_V_per_m2": -0.73, "asymmetry": 0.26, "isotope": "69Ga", "quadrupole_coupling_size_MHz": 3.01, "highest_NQR_line_MHz": 1.52}, "Al1": {"Vzz_1e21_V_per_m2": -0.16, "asymmetry": 0.38, "Vzz_axis": "along a", "isotope": "27Al", "quadrupole_coupling_size_MHz": 0.55, "highest_NQR_line_MHz": 0.161}, "Al2": {"Vzz_1e21_V_per_m2": -1.6, "asymmetry": 0.14, "Vzz_axis": "along c", "isotope": "27Al", "quadrupole_coupling_size_MHz": 5.67, "highest_NQR_line_MHz": 1.69}}}, "ground_state": {"method": "r²SCAN", "program": "dft", "energy_above_hull_meV_per_atom": 4, "magnetic_order": "none"}, "notes_on_the_results": {"notes": ["At Al1, a coarser mesh of k-points changes the gradient by 10%.", "By Löwdin's projections, Al1's p orbital along the axis of Vzz holds 0.87 electrons, and the two across it 0.76 each on average; Al2's p orbital along the axis of Vzz holds 0.78 electrons, and the two across it 0.74 each on average. These counts move charge from anions to cations, so they compare only between sites with like neighbours, and to about 0.03 electron. In our tests an imbalance of under 0.2 electron followed the gradient poorly.", "At La, Ag and Ga, a coarser mesh of k-points may change the gradient by up to a quarter, or by 0.04 × 10²¹ V/m² where it is small."]}, "run_times": {"this_property": ["r²SCAN single point with electric field gradients (5 atoms, 3,840 k-points): 20 s on 16 vCPUs (AMD EPYC).", "r²SCAN single point with electric field gradients (5 atoms, 1,920 k-points): 36 s on 4 vCPUs (AMD EPYC).", "r²SCAN single point (5 atoms, 864 k-points): 23 s on 4 vCPUs (AMD EPYC).", "Together these used 9.3 vCPU-minutes."]}}